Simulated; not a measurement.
{"formula": "ZnAl2Te4", "space_group": "I-4", "property": "point defect", "of": {"defect": "interstitial Te"}, "method": {"name": "HSE06 supercell at one k-point, with the atoms held where r²SCAN+rVV10 left them after a search in PBEsol, and corrected for its size", "program": "VASP 6.6.1, with our DFT code for the band gap and the permittivities, and pydefect 0.10.1 for the correction", "known_error": "This sort of defect wasn't checked systematically, but donors' levels deeper than 0.1 eV were 0.3 eV from measured ones on average, and anion vacancies' 0.5 eV."}, "notes": ["Charges from +4 to −2 were calculated, in a supercell of 56 atoms whose images lie 12.0 Å apart. There, at one mean-value k-point, away from Γ, VASP relaxed 23 defect structures with PBEsol, and then, with r²SCAN+rVV10, the best at each charge that the defect held. A relaxation stops, often at its first step in the second functional, once it is predicted to gain under 4 meV more in the first or 8 meV in the second, and that gain is counted. One that runs out of steps may have up to 50 meV left. The size correction (after Kumagai and Oba) uses a static permittivity of 9.6 to 9.8 by axis.", "Only its likeliest places were calculated, so a lower one may have been missed. Only the nearest neighbours are listed, so longer bonds may be left out.", "The remaining notes are on the crystal's structure and ground state.", "The gap in r²SCAN+rVV10 is typically 20 to 30% too narrow, by our tests.", "With spin–orbit coupling a gap in r²SCAN+rVV10 is usually too narrow, so it needn't be nearer the real one than the gap without."], "caution": "Some of these results are doubtful; see the notes after them.", "structure": {"cell": {"a": 6, "c": 11.829}, "sites": [["Zn", "2a", 0, 0, 0], ["Al", "2b", 0, 0, 0.5], ["Al", "2c", 0, 0.5, 0.25], ["Te", "8g", 0.2349, 0.2617, 0.6328]], "relaxed_in": "r²SCAN+rVV10", "starting_structure": "a calculated one from the Materials Project"}, "values": {"host_band_gap_eV": 2.44, "stable_charges": [2, 0, -2], "further_charges_may_be_stable": true, "transition_levels": [{"charges": "+2/0", "above_valence_band_eV": 0.63, "below_conduction_band_eV": 1.82}, {"charges": "0/-2", "above_valence_band_eV": 2.19, "below_conduction_band_eV": 0.25}]}, "ground_state": {"method": "r²SCAN+rVV10", "program": "our DFT code", "energy_above_hull_meV_per_atom": 0, "magnetic_order": "none"}, "notes_on_the_results": {"notes": ["VASP then ran HSE06 on six of the defect's structures and on the perfect cell, with the atoms held. Those are the states that were stable in r²SCAN or might become so, and the hybrid hasn't tested any other charge. The valence-band top is the perfect cell's highest level, moved by r²SCAN's step from its k-point to the true top, and the gap of 2.4 eV is HSE06's by our DFT code. These values leave out spin–orbit coupling, which narrows the ground state's gap by 0.27 eV.", "As the Fermi level rises through the gap, the defect's charge goes from +2 to 0, then −2. (+2/0) lies 0.63 eV above the valence-band top and 1.82 eV below the conduction-band bottom. It takes more than one electron at once, but there the charge +1 lies 0.04 eV higher, so near that a negative U isn't shown. (0/−2) lies 2.19 eV above the valence-band top and 0.25 eV below the conduction-band bottom. It takes more than one electron at once, but there the charge −1 lies 0.02 eV higher, so near that a negative U isn't shown.", "Counting from the valence-band top, the study from r²SCAN+rVV10's energies, in the same gap, has (+2/+1) at 0.58 eV; (+1/0) at 0.66 eV; (0/−1) at 2.14 eV; (−1/−2) at 2.21 eV.", "At a charge of −2, it has 1 Zn at 2.49 Å and 2 Al at 2.57 Å, and 2 Te atoms have moved 0.8 Å away from it. At a charge of 0, it has 2 Al at 2.52 to 2.83 Å, 1 Te at 2.76 Å and 1 Zn at 2.89 Å, and one Te atom has moved 1.2 Å away from it. At a charge of +2, it has 3 Te at 2.85 to 2.88 Å.", "That near the conduction-band bottom, and at so high a charge, (0/−2) may not lie in the gap at all, given the error of the correction for the cell's size. Not every starting structure settled in the search for a distortion that traps a hole at a charge of −2, so a lower state at a charge of −1 may have been missed.", "HSE06 often makes so wide a gap too narrow, by a few tenths of an eV or, in the widest, by over 2 eV, so levels may lie further from one edge or both than is given, and one just inside the true gap may be missed."]}, "run_times": {"this_property": ["Our DFT code, r²SCAN single point, 2 runs (7 atoms): 8 s (4×4×4 k-mesh) and 13 s (200 k-points) on 4 vCPUs (AMD EPYC).", "Our DFT code, r²SCAN single point with band energies, 3 runs (7 atoms): from 8 s (5×5×5 k-mesh, bands at 4 k-points) to 15 s (4×4×4 k-mesh, bands at 62 k-points) on 4 vCPUs (AMD EPYC), summing to 37 s.", "Our DFT code, HSE06 single point with band energies (7 atoms, 4×4×4 k-mesh, bands at 2 k-points): 48 s on 16 vCPUs (AMD EPYC).", "Our DFT code, r²SCAN DFPT Γ-point phonons, permittivity and Born charges with their ground state (7 atoms, 75 k-points, 7×7×7 k-mesh for the density and further k-points of its own for the field's response): 44 s on 16 vCPUs (AMD EPYC).", "pydefect, finite-size charge corrections, 37 runs: 2 to 3 s each on 4 vCPUs, summing to 86 s.", "Its runs, timed or not, include those on the perfect crystal, and the semilocal search for the defect's structures."]}}